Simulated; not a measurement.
{"formula": "Ba3Ca3Mn2N8", "space_group": "P2_12_12_1", "property": "electric field gradients and quadrupole couplings", "method": {"name": "r²SCAN", "program": "dft", "known_error": "In our tests on 74 crystals, none a known magnet or with a U, 83 quadrupole couplings lay typically 10% from the measured ones, but small ones can be far off, and in four salts with nearly degenerate d orbitals Fe's Mössbauer splittings were mostly 1.6 to 3 times too large."}, "notes": ["The gradients are for atoms at rest. Vzz is the tensor's principal value of largest size. A coupling is the size of eQVzz/h, for the isotope's tabulated quadrupole moment Q (Stone, IAEA, INDC(NDS)-0833, 2021). A site's number counts its element's sites in the structure's order.", "The gradients are those of the magnetic state, whose order, uneven filling of the orbitals or slight distortion can give a site a gradient or an asymmetry that the structure's symmetry forbids. Where it makes a site's atoms differ, the largest is given. An NQR line leaves out the hyperfine field of that order, which would split it.", "The remaining notes are on the crystal's structure and ground state.", "r²SCAN can choose the wrong magnetic order, or give one to a crystal that really has none."], "caution": "Some of these results are doubtful; see the notes after them.", "values": {"sites": {"Ba1": {"Vzz_1e21_V_per_m2": 9.48, "asymmetry": 0.26, "isotope": "137Ba", "quadrupole_coupling_size_MHz": 54.1, "highest_NQR_line_MHz": 27.3}, "Ba2": {"Vzz_1e21_V_per_m2": 6.35, "asymmetry": 0.45, "isotope": "137Ba", "quadrupole_coupling_size_MHz": 36.2, "highest_NQR_line_MHz": 18.7}, "Ba3": {"Vzz_1e21_V_per_m2": -13.0, "asymmetry": 0.56, "isotope": "137Ba", "quadrupole_coupling_size_MHz": 73.9, "highest_NQR_line_MHz": 38.9}, "Ca1": {"Vzz_1e21_V_per_m2": -2.62, "asymmetry": 0.68, "isotope": "43Ca", "quadrupole_coupling_size_MHz": 2.59, "highest_NQR_line_MHz": 0.527}, "Ca2": {"Vzz_1e21_V_per_m2": 2.97, "asymmetry": 0.76, "isotope": "43Ca", "quadrupole_coupling_size_MHz": 2.93, "highest_NQR_line_MHz": 0.589}, "Ca3": {"Vzz_1e21_V_per_m2": 3.2, "asymmetry": 0.66, "isotope": "43Ca", "quadrupole_coupling_size_MHz": 3.16, "highest_NQR_line_MHz": 0.645}, "Mn1": {"Vzz_1e21_V_per_m2": 5.41, "asymmetry": 0.51, "Vzz_axis": "at 58° to its shortest bond (to N)", "isotope": "55Mn", "quadrupole_coupling_size_MHz": 43.2, "highest_NQR_line_MHz": 12.4}, "Mn2": {"Vzz_1e21_V_per_m2": 4.28, "asymmetry": 0.92, "Vzz_axis": "at 53° to its shortest bond (to N)", "isotope": "55Mn", "quadrupole_coupling_size_MHz": 34.2, "highest_NQR_line_MHz": 9.15}, "N1": {"Vzz_1e21_V_per_m2": -0.69, "asymmetry": 0.83, "isotope": "14N", "quadrupole_coupling_size_MHz": 0.34, "highest_NQR_line_MHz": 0.326}, "N2": {"Vzz_1e21_V_per_m2": -1.48, "asymmetry": 0.73, "isotope": "14N", "quadrupole_coupling_size_MHz": 0.729, "highest_NQR_line_MHz": 0.68}, "N3": {"Vzz_1e21_V_per_m2": -0.71, "asymmetry": 0.41, "isotope": "14N", "quadrupole_coupling_size_MHz": 0.352, "highest_NQR_line_MHz": 0.3}, "N4": {"Vzz_1e21_V_per_m2": -1.79, "asymmetry": 0.62, "isotope": "14N", "quadrupole_coupling_size_MHz": 0.883, "highest_NQR_line_MHz": 0.799}, "N5": {"Vzz_1e21_V_per_m2": -1.15, "asymmetry": 0.85, "isotope": "14N", "quadrupole_coupling_size_MHz": 0.57, "highest_NQR_line_MHz": 0.549}, "N6": {"Vzz_1e21_V_per_m2": -1.27, "asymmetry": 0.61, "isotope": "14N", "quadrupole_coupling_size_MHz": 0.626, "highest_NQR_line_MHz": 0.565}, "N7": {"Vzz_1e21_V_per_m2": -2.28, "asymmetry": 0.52, "isotope": "14N", "quadrupole_coupling_size_MHz": 1.13, "highest_NQR_line_MHz": 0.991}, "N8": {"Vzz_1e21_V_per_m2": -2.24, "asymmetry": 0.44, "isotope": "14N", "quadrupole_coupling_size_MHz": 1.11, "highest_NQR_line_MHz": 0.951}}}, "structure": {"cell": {"a": 9.343, "b": 9.996, "c": 11.41}, "sites": [["Ba", "4a", 0.0701, 0.005, 0.3668], ["Ba", "4a", 0.0741, 0.5142, 0.6289], ["Ba", "4a", 0.1228, 0.7227, 0.8951], ["Ca", "4a", 0.142, 0.2105, 0.1143], ["Ca", "4a", 0.209, 0.6264, 0.3553], ["Ca", "4a", 0.2188, 0.1304, 0.6476], ["Mn", "4a", 0.0369, 0.845, 0.6279], ["Mn", "4a", 0.0425, 0.3465, 0.3606], ["N", "4a", 0.0546, 0.9805, 0.086], ["N", "4a", 0.0671, 0.4652, 0.9344], ["N", "4a", 0.0726, 0.7432, 0.216], ["N", "4a", 0.0742, 0.2425, 0.7904], ["N", "4a", 0.1229, 0.2606, 0.4754], ["N", "4a", 0.1246, 0.7562, 0.5189], ["N", "4a", 0.1651, 0.9114, 0.7214], ["N", "4a", 0.1722, 0.4018, 0.2626]], "relaxed_in": "r²SCAN", "starting_structure": "a guess, made by putting other elements into another crystal's structure, and relaxing or resizing it with learned potentials"}, "ground_state": {"method": "r²SCAN", "program": "dft", "energy_above_hull_meV_per_atom": 0, "magnetic_order": "ferromagnetic"}, "notes_on_the_results": {"notes": ["By Löwdin's projections, Mn1's d orbitals hold 5.42 electrons, and dxy + dx²−y² − (dxz + dyz)/2 − dz² is +0.19, with z along the axis of Vzz; Mn2's d orbitals hold 5.41 electrons, and dxy + dx²−y² − (dxz + dyz)/2 − dz² is +0.17, with z along the axis of Vzz. These counts move charge from anions to cations, so they compare only between sites with like neighbours, and to about 0.03 electron. A positive imbalance makes Vzz more positive, but uneven p orbitals, which aren't counted, often outweigh it.", "Where the asymmetry is near 1, Vzz's sign and axis say little.", "The remaining notes are on the crystal's structure and ground state.", "Calculated moments can open a gap as narrow as this crystal's in one that is really a metal, as r²SCAN's do in TaSe₂, though a real gap may also be wider."]}, "run_times": {"this_property": ["r²SCAN single point with electric field gradients, 2 runs (64 atoms, spin-polarised): 3.2 min (54 k-points) and 7.2 min (96 k-points) on 16 vCPUs (AMD EPYC).", "r²SCAN single point (64 atoms, 108 k-points, spin-polarised): 19 min on 16 vCPUs (AMD EPYC).", "Together these used 7.9 vCPU-hours."]}}